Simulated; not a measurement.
{"material": "amorphous ZrSiO₄", "defect": "Cl in place of O", "method": "These results are calculated by density functional theory, in the hybrid HSE06 unless a key names another functional. The film is modelled by 6 periodic cells, with no surface, which were chosen from 8 for a low energy, a wide gap and few dangling bonds. First the learned potential PET-MAD-S 1.6 quenched them from the melt at about 70 K/ps, with springs to keep hot anions from pairing. r²SCAN then aged each by keeping whichever of over 100 local disturbances lowered it, and r²SCAN+rVV10 relaxed it to zero stress. Plain r²SCAN then relaxed its atoms once more. Each site is a random O atom of a cell. The film only relaxes about the defect, and isn't melted or annealed with it, so an impurity that was there during growth may be bonded otherwise. Our plane-wave PAW DFT code relaxed each charge at fixed volume and spin, first in r²SCAN (500 eV) from distorted starts and from the neighbouring charges' structures, and then in HSE06 (450 eV) from the best of those, at Γ. Spin–orbit coupling and zero-point motion are left out. Charged cells have Kumagai and Oba's correction, and vertical levels that of Gake et al., both in our own code, with the film's dielectric constants from perturbation theory in r²SCAN, at Γ in one to three of its cells.", "known_error": "In our tests, mostly on vacancies, H and main-group guests in oxides and nitrides, a site's thermodynamic level in HSE06 moved by 0.05 eV in VASP at the same structures (root mean square), by 0.2 in a cell four times as large, and by 0.2 with 60% more starts, which moved a mean of six sites by 0.1. Most hardly moved, and a few by 1 eV or more. Those starts moved HSE06's vertical levels by 0.4 eV, and formation energies in both HSE06 and r²SCAN by 0.2, apart from two sites in Si₃N₄. Where we compared them, HSE06's gaps of such cells lay from about 1.5 eV under measured ones (SiO₂ and AlN) to about 1 over (Nb₂O₅), so whether a level near an edge is in a real film's gap isn't settled.", "check_against_measurements": "In HSE06, eleven vertical levels in amorphous oxides were 0.9 eV from measured absorption, photoemission and detrapping energies (root mean square), which misses our bar of 0.6, though an absorption also has the attraction that these leave out. The error in a change was 1.2 eV, against 2.1 for predicting none. HSE06's thermodynamic levels in two silicate glasses failed against redox potentials in melts: under 80% of pairs were in order, and changes were worse than predicting none. A melt compensates each charge and these cells don't, and the errors follow the defect's charge, by about 1 eV for each unit.", "definitions": "A level is the Fermi level at which two relaxed charges are equal in energy, whatever barrier lies between them. A vertical level keeps the atoms of its first charge, and has no attraction between electron and hole. Each method's edges are its own highest filled and lowest empty levels of the same cell with nothing added. They can be tail states, and they and the film's own traps can lie on the miscoordinated atoms that a fast quench leaves. U is the level at which a charge gains an electron less that at which it loses one. It is given only at sites where every carrier is on or beside the defect, so its mean needn't be the difference of the mean levels. A carrier counts as spread if under about half of it lies in a sphere of 15 atoms' volume. So small a cell can't hold a shallow, hydrogen-like state. A state with no unpaired electron is spin-restricted. Each method has its own state of each charge, which is the lowest that it found, except that one with a spread carrier has to be 0.7 eV lower to count, and one with a carrier trapped elsewhere 0.5 eV. Charges that weren't tried can be lower, as the film itself can trap further carriers. A bond is any contact within 0.45 Å of the covalent radii's sum that no third atom bridges at over 80°. Formation energies have the Fermi level at the method's own valence edge, and exchange atoms with Cl₂ molecules and O₂ molecules. They leave out what the glass itself gained, where undoing the defect shows a gain. An atom's spin or share is that in its Voronoi cell.", "charges_tried": ["+1", "0", "−1"], "site": "1 of 6", "place_angstrom": [7.71, 4.5, 6.45], "bonds_of_the_O_that_was_there_in_r2scan": "Si at 1.57, Zr at 1.97 Å", "the_host_cells_atoms_by_number_of_bonds_in_r2scan": {"O": {"2": 33, "3": 36, "4": 3}, "Si": {"4": 18}, "Zr": {"5": 2, "6": 8, "7": 8}}, "structure_before_relaxing_made_from_the_r2scan_host": {"lattice_angstrom": [[11.084, 0.265, -0.068], [0.266, 10.973, -0.042], [-0.077, -0.032, 11.637]], "positions_angstrom": {"O1": [9.82, 7.13, 3.69], "O2": [6.81, 10.39, -0.11], "O3": [0.65, 6.3, 7.88], "O4": [3.04, 5.74, 3.39], "O5": [5.1, 5.88, 1.93], "O6": [3.77, 9.4, 2.96], "O7": [9.84, 10.8, 1.28], "O8": [6.15, 8.23, 4.03], "O9": [10.54, 1.87, 10.4], "O10": [9.14, 4.56, 3.2], "O11": [3.61, 0.54, 6.44], "O12": [2.41, 5.33, 5.92], "O13": [9.44, 2.36, 5.81], "O14": [3.63, 9.75, 8.67], "O15": [0.62, 1.64, 1.38], "O16": [1.26, 1.11, 7.42], "O17": [5.19, 9.36, 6.3], "O18": [3.4, 1.99, 8.78], "O19": [8.19, 1.02, 10.53], "O20": [6.31, 7.93, 1.06], "O21": [9.7, 0.48, 8.25], "O22": [0.41, 2.14, 4.1], "O23": [9.75, 4.09, 0.67], "O24": [5.47, 8.5, 10.26], "O25": [9.22, 1.44, 3.34], "O26": [6.6, 11.03, 8.93], "O27": [5.15, 2.72, 3.49], "O28": [2.81, 7.47, 1.52], "O29": [5.91, 5.91, 10.99], "O30": [4.7, 3.52, 0.77], "O31": [2.58, 11.62, 3.25], "O32": [2.23, 10.15, 1.15], "O33": [3.21, 5.61, 11.14], "O34": [-0.2, 10.83, 5.17], "O35": [10.44, 7.26, 10.0], "O36": [5.66, 1.77, 10.92], "O37": [8.77, 8.61, 8.5], "O38": [7.02, 0.33, 2.56], "O39": [8.23, 7.01, 6.43], "O40": [6.8, 1.05, 5.56], "O41": [7.72, 5.67, 1.35], "O42": [0.64, 8.27, 0.5], "O43": [2.64, 7.86, 10.18], "O44": [11.5, 5.07, 9.98], "O45": [0.98, 8.96, 3.02], "O46": [5.12, 11.03, 4.19], "O47": [3.79, 7.74, 5.06], "O48": [10.28, 8.83, 6.35], "O49": [7.5, 3.05, 1.66], "O50": [4.28, 0.6, 1.42], "O51": [0.59, 4.91, 3.74], "O52": [8.47, 2.7, 8.61], "O53": [1.67, 10.47, 10.31], "O54": [1.19, 5.09, 0.95], "O55": [7.66, 9.38, 6.22], "O56": [4.53, 4.56, 9.02], "O57": [5.95, 7.52, 7.99], "O58": [5.62, 3.04, 6.74], "O59": [8.12, 8.2, 10.94], "O60": [3.11, 2.89, 6.31], "O61": [2.38, 3.17, 2.58], "O62": [5.27, 5.6, 5.72], "O63": [3.52, 6.6, 7.83], "O64": [8.94, 9.84, 3.62], "O65": [9.41, 5.48, 8.22], "O66": [10.05, 5.34, 5.6], "O67": [1.21, 8.91, 8.28], "O68": [1.12, 7.1, 4.92], "O69": [1.86, 9.39, 5.95], "O70": [2.33, 3.05, 11.3], "O71": [10.15, 9.88, 10.37], "Si72": [9.38, 8.56, 10.0], "Si73": [1.81, 5.68, 4.46], "Si74": [3.42, 10.78, 2.12], "Si75": [9.24, 1.53, 9.41], "Si76": [8.89, 5.51, 6.68], "Si77": [2.78, 1.64, 7.34], "Si78": [8.79, 8.51, 6.91], "Si79": [10.12, 5.56, 3.99], "Si80": [6.32, 6.26, 0.89], "Si81": [6.64, 0.58, 10.47], "Si82": [10.74, 6.03, 8.91], "Si83": [1.71, 8.65, 1.64], "Si84": [10.19, 1.62, 4.61], "Si85": [8.52, 4.29, 1.71], "Si86": [2.29, 9.29, 9.44], "Si87": [1.38, 1.95, 2.82], "Si88": [8.92, 11.12, 2.53], "Si89": [6.65, 8.75, 11.36], "Zr90": [0.4, 3.31, -0.05], "Zr91": [5.95, 7.39, 5.97], "Zr92": [6.93, 10.21, 4.43], "Zr93": [1.34, 6.52, 11.27], "Zr94": [3.6, 9.84, 5.12], "Zr95": [5.77, 2.05, 1.76], "Zr96": [4.45, 6.58, 9.76], "Zr97": [10.69, 8.82, 4.27], "Zr98": [4.88, 1.88, 5.24], "Zr99": [4.35, 7.42, 3.09], "Zr100": [1.96, 7.36, 6.81], "Zr101": [3.2, 4.63, 1.51], "Zr102": [4.08, 3.05, 10.37], "Zr103": [0.37, 10.51, 7.14], "Zr104": [11.0, 0.06, 11.61], "Zr105": [4.13, 4.61, 6.97], "Zr106": [7.69, 2.56, 6.78], "Zr107": [5.52, 9.49, 8.31], "Cl108": [7.71, 4.5, 6.45]}}, "gap_in_hse06_ev": 5.65, "gap_in_r2scan_ev": 4.43, "levels": [{"charges": "+1/0", "above_valence_edge_in_hse06_ev": 5.0, "below_conduction_edge_in_hse06_ev": 0.65, "above_valence_edge_in_r2scan_ev": 4.23}, {"charges": "0/−1", "above_valence_edge_in_hse06_ev": 3.13, "below_conduction_edge_in_hse06_ev": 2.52, "above_valence_edge_in_r2scan_ev": 2.35}, {"charges": "+1/−1", "above_valence_edge_in_hse06_ev": 4.07, "below_conduction_edge_in_hse06_ev": 1.59, "above_valence_edge_in_r2scan_ev": 3.29}], "vertical_levels": [{"from_charge": "0", "to_charge": "+1", "above_valence_edge_in_hse06_ev": 1.44, "below_conduction_edge_in_hse06_ev": 4.22}, {"from_charge": "0", "to_charge": "−1", "above_valence_edge_in_hse06_ev": 5.3, "below_conduction_edge_in_hse06_ev": 0.35}, {"from_charge": "−1", "to_charge": "0", "above_valence_edge_in_hse06_ev": 0.44, "below_conduction_edge_in_hse06_ev": 5.21}], "u_by_charge_in_hse06_ev": {"0": -1.87}, "states_in_hse06": [{"charge": "+1", "unpaired_electrons": 0, "lowest_of_the_charges_tried_at_fermi_levels": "below 4.07 eV", "formation_energy_in_hse06_ev": -0.17, "formation_energy_in_r2scan_ev": 0.42, "correction_included_in_hse06_ev": 0.16, "bonds_of_the_added_Cl": "Si at 2.01, Zr at 2.67 Å", "unpaired_electrons_tried_in_either_method": [0], "starts": {"HSE06": 2, "r²SCAN": 10}, "largest_force_ev_per_angstrom": 0.024, "relaxed_positions_of_atoms_that_moved_over_0.15_angstrom": {"O1": [9.67, 7.17, 4.03], "O2": [6.53, 10.54, -0.42], "O3": [0.99, 6.53, 8.31], "O4": [2.94, 5.79, 3.55], "O8": [5.97, 8.15, 4.1], "O11": [3.66, 0.63, 6.3], "O12": [2.26, 5.26, 6.04], "O13": [9.08, 2.32, 5.82], "O14": [4.09, 10.0, 8.96], "O15": [0.79, 1.78, 1.5], "O16": [1.3, 1.25, 7.12], "O17": [4.98, 9.33, 6.46], "O18": [3.37, 2.69, 8.19], "O21": [9.86, 0.58, 8.27], "O22": [0.2, 2.11, 4.21], "O24": [5.79, 8.4, 10.09], "O26": [6.7, 11.42, 8.58], "O27": [5.06, 2.76, 3.14], "O30": [4.47, 3.39, 0.65], "O31": [2.47, 11.52, 3.38], "O32": [2.04, 10.08, 1.26], "O33": [3.36, 5.34, 10.44], "O34": [-0.37, 10.86, 5.24], "O35": [9.92, 7.29, 9.67], "O36": [5.67, 1.95, 10.75], "O37": [8.43, 9.09, 8.59], "O38": [7.03, 0.23, 2.35], "O39": [8.93, 6.99, 7.03], "O40": [6.78, 0.73, 5.54], "O42": [0.77, 7.98, 0.32], "O43": [3.04, 7.86, 10.13], "O44": [11.55, 5.46, 10.46], "O45": [0.79, 8.6, 2.95], "O46": [5.15, 10.91, 4.11], "O47": [3.62, 7.77, 5.09], "O48": [10.28, 9.07, 6.58], "O49": [7.42, 3.11, 1.48], "O50": [4.13, 0.57, 1.46], "O51": [0.45, 5.0, 3.76], "O53": [1.88, 10.41, 10.39], "O54": [1.97, 4.76, 1.01], "O55": [7.61, 9.05, 6.12], "O56": [4.94, 4.63, 8.7], "O57": [6.13, 7.48, 7.92], "O58": [5.72, 2.88, 6.47], "O59": [8.22, 8.57, 11.17], "O60": [3.22, 2.88, 5.71], "O61": [2.35, 3.09, 3.12], "O62": [5.16, 5.46, 5.49], "O63": [3.81, 6.68, 7.5], "O65": [10.17, 5.02, 8.25], "O66": [9.86, 5.02, 5.58], "O67": [1.76, 9.14, 8.16], "O68": [0.98, 7.07, 5.14], "O69": [1.7, 9.42, 5.72], "O70": [2.13, 2.81, 10.66], "O71": [10.35, 9.87, 10.28], "Si72": [9.29, 8.72, 9.99], "Si73": [1.67, 5.67, 4.59], "Si74": [3.28, 10.73, 2.16], "Si76": [9.29, 5.45, 6.98], "Si77": [2.77, 1.85, 6.94], "Si78": [8.82, 8.58, 7.08], "Si79": [9.96, 5.57, 4.04], "Si81": [6.62, 0.76, 10.23], "Si82": [10.92, 6.15, 9.14], "Si83": [1.59, 8.51, 1.58], "Si84": [9.95, 1.61, 4.66], "Si86": [2.69, 9.37, 9.51], "Si87": [1.29, 1.91, 3.05], "Zr90": [0.61, 3.37, 0.1], "Zr91": [5.5, 7.31, 6.04], "Zr92": [6.96, 10.01, 4.33], "Zr93": [1.96, 6.36, 11.41], "Zr95": [5.81, 1.92, 1.38], "Zr96": [4.8, 6.57, 9.47], "Zr97": [10.69, 8.85, 4.43], "Zr98": [4.95, 1.8, 4.96], "Zr101": [3.64, 4.2, 2.24], "Zr102": [3.92, 3.35, 10.19], "Zr105": [4.1, 4.47, 6.84], "Zr106": [7.51, 2.07, 6.98], "Zr107": [5.85, 9.53, 8.27], "Cl108": [7.43, 4.72, 7.26]}}, {"charge": "0", "unpaired_electrons": 1, "carriers": "on or beside the defect", "formation_energy_in_hse06_ev": 4.83, "formation_energy_in_r2scan_ev": 4.65, "bonds_of_the_added_Cl": "Si at 2.49, Zr at 2.55 Å", "shortest_new_or_shortened_unbridged_contacts_between_the_films_cations": ["Si76–Zr106 at 2.94 Å"], "atoms_with_most_spin": [{"atom": "Si76", "spin": 0.46, "from_the_added_atom_angstrom": 2.5, "bonds": "O at 1.60, O at 1.65, O at 1.68, Cl at 2.49, Zr at 2.94 Å"}, {"atom": "Cl108", "spin": 0.2}, {"atom": "Zr106", "spin": 0.13, "from_the_added_atom_angstrom": 2.6, "bonds": "O at 1.99, O at 2.00, O at 2.07, O at 2.09, Cl at 2.55, Si at 2.94 Å"}], "other_minima": [{"uncorrected_energy_over_this_in_hse06_ev": -0.17, "unpaired_electrons": 1, "carriers": "some trapped elsewhere in the film"}], "unpaired_electrons_tried_in_either_method": [1], "starts": {"HSE06": 2, "r²SCAN": 19}, "largest_force_ev_per_angstrom": 0.033, "relaxed_positions_of_atoms_that_moved_over_0.15_angstrom": {"O10": [9.46, 4.51, 2.9], "O23": [9.65, 4.06, 0.39], "O55": [7.67, 9.22, 6.11], "O62": [5.27, 5.69, 5.96], "Si76": [8.86, 5.33, 6.58], "Si85": [8.56, 4.26, 1.56], "Zr106": [7.72, 2.62, 6.64], "Cl108": [7.4, 4.37, 4.81]}}, {"charge": "−1", "unpaired_electrons": 0, "carriers": "on or beside the defect", "lowest_of_the_charges_tried_at_fermi_levels": "above 4.07 eV", "formation_energy_in_hse06_ev": 7.96, "formation_energy_in_r2scan_ev": 7.0, "correction_included_in_hse06_ev": 0.03, "bonds_of_the_added_Cl": "Zr at 2.53, Zr at 2.69 Å", "shortest_new_or_shortened_unbridged_contacts_between_the_films_cations": ["Si76–Si82 at 2.38 Å"], "other_minima": [{"uncorrected_energy_over_this_in_hse06_ev": 0.2, "unpaired_electrons": 0, "carriers": "some trapped elsewhere in the film"}], "unpaired_electrons_tried_in_either_method": [0, 2], "starts": {"HSE06": 2, "r²SCAN": 31}, "largest_force_ev_per_angstrom": 0.043, "relaxed_positions_of_atoms_that_moved_over_0.15_angstrom": {"O2": [6.71, 10.5, -0.09], "O3": [0.84, 6.3, 8.35], "O4": [3.09, 5.68, 3.53], "O5": [5.02, 5.91, 1.76], "O6": [3.66, 9.34, 3.1], "O8": [5.94, 8.62, 4.14], "O12": [2.28, 5.32, 6.05], "O17": [5.33, 9.34, 6.48], "O18": [3.37, 2.5, 8.46], "O21": [9.84, 0.4, 8.23], "O26": [6.47, 11.18, 8.94], "O28": [2.93, 7.32, 1.67], "O30": [4.44, 3.51, 0.79], "O32": [2.18, 9.93, 1.16], "O33": [3.2, 5.45, 10.94], "O35": [10.05, 7.15, 9.82], "O37": [8.65, 8.92, 8.5], "O39": [8.34, 7.08, 6.67], "O42": [0.82, 7.86, 0.28], "O44": [11.05, 4.87, 9.86], "O45": [0.76, 8.65, 2.79], "O47": [3.92, 7.63, 5.21], "O54": [1.19, 5.1, 0.64], "O55": [7.85, 9.43, 6.04], "O56": [4.73, 4.62, 9.07], "O59": [8.05, 8.36, 10.96], "O60": [3.12, 2.87, 5.99], "O61": [2.2, 3.26, 2.38], "O62": [5.25, 5.59, 6.29], "O63": [3.43, 6.54, 7.93], "O65": [7.87, 4.59, 6.88], "O69": [2.04, 9.39, 6.01], "O70": [2.14, 2.89, 10.92], "O71": [10.27, 9.76, 10.42], "Si74": [3.34, 10.65, 2.14], "Si76": [9.07, 5.61, 6.88], "Si77": [2.79, 1.73, 7.16], "Si82": [10.49, 5.94, 8.76], "Si83": [1.71, 8.36, 1.52], "Zr93": [1.35, 6.34, 10.73], "Zr94": [3.85, 9.77, 5.2], "Zr96": [4.6, 6.63, 9.67], "Zr99": [4.47, 7.37, 3.19], "Zr101": [3.09, 4.84, 1.51], "Zr102": [3.97, 3.24, 10.39], "Zr105": [4.02, 4.47, 7.15], "Cl108": [6.64, 6.0, 4.02]}}]}